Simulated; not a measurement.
{"reaction": "IrCp(CO)(OH2) → IrCp(OH2) + CO", "what": "Loss of CO from aqua(carbonyl)(cyclopentadienyl)iridium as a neutral molecule, in the gas", "ligands": {"Cp": "cyclopentadienyl", "CO": "carbonyl", "OH2": "aqua"}, "about": "Each species is calculated as one uncharged molecule in vacuum, in its lowest form found, whatever its form in a real solid, liquid or vapour. Molecules are chosen to fill series, and some have never been made.", "series": ["Loss of CO from MCp(CO)(OH2) as a neutral molecule, in the gas", "Loss of CO from IrCp(CO)Z (Z neutral) as a neutral molecule, in the gas"], "method": {"program": "The DFT code, in Gaussian basis sets, with all electrons and scalar relativity (X2C).", "structures": "Shapes, conformers and spins were searched with the learned potential OrbMol-v2. The lowest few of each spin were then relaxed in PBE0-D3(BJ), which also gave the harmonic vibrations. That used x2c-TZVPPall on C and H, and the energies' basis on other atoms.", "energies": "Single points on those structures, each with a search for lower electronic states, in x2c-TZVPPall (quadruple zeta from K on) with added diffuse functions, and with no counterpoise correction. Open shells are unrestricted, and so is a singlet where that lowers it. Each species has the spin that is lowest in ωB97M-V, which is the main method. ωB97M(2) is a double hybrid. Its second-order term can fail badly for a partly filled d shell, above all in the first row.", "CCSD(T)": "On restricted Hartree–Fock orbitals, in x2c-TZVPPall, plus MP2's change on going to x2c-QZVPPall with added diffuse functions. Hf to Hg instead have cc-pwCVTZ-PP and cc-pwCVQZ-PP, with core potentials. The valence is correlated, with any shells just under it, and the rest is frozen. It isn't extrapolated to a complete basis.", "thermal_terms": "An ideal gas at 1 bar, of rigid rotors with PBE0-D3(BJ)'s unscaled harmonic vibrations. The entropy of modes under about 100 cm⁻¹ is damped by Grimme's formula. Only one conformer counts, so entropies and free energies of floppy molecules are rough. All the methods share these terms, and the spin–orbit shift.", "charges_and_bond_orders": "Intrinsic charges and spin populations come from the DFT code's own form of intrinsic atomic orbitals, and bond orders are Wiberg–Mayer indices in similar orbitals.", "spin_orbit_coupling": "Its shift is that of self-consistent two-component PBE0, in a triple-zeta basis with spin–orbit core potentials on heavy atoms. A light degenerate radical has its first-order lowering instead, and a free F, Cl or Br atom has its hydride's shift plus that lowering (an atom's from the DFT code's built-in PBE atom)."}, "check_against_measurements": "This reaction counts as unchecked, as the check had too few cases like it. On 25 measured binding enthalpies of neutral ligands (mostly CO on transition metals, and amines and ethers on group 13), ωB97M-V is off by a mean of 13 kJ/mol (12%), and misses the marks that were set beforehand.", "check_of_the_search": "Of 139 random reactions that were searched again, with 2.5 times the effort and other random starts, 0 of 263 species and 2 of 32 saddles came out over 4 kJ/mol lower. The largest fall in a barrier was 41 kJ/mol (13%). The reaction enthalpies moved by a mean of 0.1 kJ/mol (0.04%). That leaves out 1 whose repeat hadn't ended.", "products_less_reactants": {"enthalpy_at_298_K_kJ_per_mol": {"ωB97M-V": 258.6, "PBE0-D3(BJ)": 291.1, "r²SCAN-D4": 301.1, "ωB97M(2)": 285.8, "CCSD(T)": 272.2}, "agreement": "The 5 values agree on its sign. They span 43 kJ/mol, or 16% of ωB97M-V's.", "its_parts_kJ_per_mol": {"ωB97M-V electronic energy": 274.2, "spin–orbit shift": -7.1, "PBE0-D3(BJ) zero-point energy": -12.6, "heating to 298 K": 4.1}, "PBE0-D3(BJ)_entropy_at_298_K_J_per_mol_K": 176, "ωB97M-V_Gibbs_energy_at_1_bar_kJ_per_mol": {"298 K": 206, "500 K": 171, "700 K": 135}, "D3(BJ)_dispersion's_part_of_PBE0's_value_kJ_per_mol": 8.8}, "the_broken_bond_in_PBE0-D3(BJ)": {"ligand": "CO", "distances_Å": {"Ir–C": 1.809}, "bond_order": 1.36, "relaxed_force_constant_N_per_m": 484, "ligand's_intrinsic_charge_e": -0.28, "ligand's_Bader_charge_e": -0.33, "electronic_energy_to_part_the_unrelaxed_fragments_kJ_per_mol": 332, "their_relaxation_afterwards_kJ_per_mol": {"the rest": -18, "the ligand": -8}}, "ceilings_on_the_rate": {"method": "A rough ceiling, as no path was searched: the equilibrium constant, times the rate at which the two products would rejoin if every collision of hard spheres 5 Å across did so, and at most kT/h. A barrier to rejoining, a change of spin or the need to line up makes the real rate lower, perhaps by powers of ten. It's the forward rate alone, in the high-pressure limit, so a small molecule at a reactor's pressure can be far slower, and a surface far faster. The rates aren't checked against measurements, and an error of 10 kJ/mol changes one 8-fold at 300 °C. The methods share their entropies, whose error can be tenfold too, and isn't in the spread.", "200 °C": {"log10_of_the_rate_per_s": {"ωB97M-V": -9.5, "PBE0-D3(BJ)": -13.1, "r²SCAN-D4": -14.2, "ωB97M(2)": -12.5, "CCSD(T)": -11.0}, "spread_across_methods_in_powers_of_ten": 4.7, "in_ωB97M-V": {"set_by": "the products' parting", "ΔH_kJ_per_mol": 258, "log10_of_the_prefactor_of_exp(−ΔH/RT)_per_s": 19.0}}, "300 °C": {"log10_of_the_rate_per_s": {"ωB97M-V": -4.5, "PBE0-D3(BJ)": -7.5, "r²SCAN-D4": -8.4, "ωB97M(2)": -7.0, "CCSD(T)": -5.8}, "spread_across_methods_in_powers_of_ten": 3.9, "in_ωB97M-V": {"set_by": "the products' parting", "ΔH_kJ_per_mol": 257, "log10_of_the_prefactor_of_exp(−ΔH/RT)_per_s": 18.9}}, "400 °C": {"log10_of_the_rate_per_s": {"ωB97M-V": -1.1, "PBE0-D3(BJ)": -3.6, "r²SCAN-D4": -4.4, "ωB97M(2)": -3.2, "CCSD(T)": -2.1}, "spread_across_methods_in_powers_of_ten": 3.3, "in_ωB97M-V": {"set_by": "the products' parting", "ΔH_kJ_per_mol": 257, "log10_of_the_prefactor_of_exp(−ΔH/RT)_per_s": 18.8}}}, "species": [{"species": "IrCp(CO)(OH2)", "name": "aqua(carbonyl)(cyclopentadienyl)iridium", "formula": "C6H7IrO2", "spin": "singlet", "spins_tried": ["singlet", "triplet"], "starts_relaxed": {"by the learned potential": 37, "by DFT, until clearly higher": 2}, "in_PBE0-D3(BJ)": {"bonds_to_the_centre": [{"ligand": "Cp", "count": 1, "binds": "by 5 of its 5 possible donor atoms", "distances_Å": {"Ir–C": [2.15, 2.15, 2.289, 2.302, 2.302]}, "sum_of_those_bonds'_orders": 1.42, "ligand's_intrinsic_charge_e": -0.44}, {"ligand": "CO", "count": 1, "distances_Å": {"Ir–C": 1.809}, "bond_order": 1.36, "relaxed_force_constant_N_per_m": 484, "ligand's_intrinsic_charge_e": -0.28}, {"ligand": "OH2", "count": 1, "distances_Å": {"Ir–O": 2.183}, "bond_order": 0.29, "relaxed_force_constant_N_per_m": 115, "ligand's_intrinsic_charge_e": 0.17}], "angles_degrees": {"C–Ir–Cp": [140], "C–Ir–O": [90], "Cp–Ir–O": [130]}, "centre's_charge_e": {"intrinsic": 0.54, "Bader": 0.47}, "dipole_moment_D": 3.22, "highest_filled_level_eV": -4.81, "orbital_gap_eV": 3.5, "zero_point_energy_kJ_per_mol": 310.1, "entropy_at_298_K_J_per_mol_K": 412, "strongest_harmonic_infrared_bands_[cm⁻¹,km/mol]": [[553, 223], [1616, 76], [2023, 1104], [3831, 80], [3924, 133]], "atoms_Å": "Ir 0.000 0.000 0.000; C 0.205 -0.680 2.176; C 1.116 -1.448 1.399; C 1.955 -0.517 0.729; C 1.603 0.815 1.178; C 0.548 0.699 2.124; H -0.616 -1.090 2.746; H 1.137 -2.521 1.307; H 2.768 -0.757 0.062; H 2.111 1.723 0.898; H 0.074 1.500 2.664; C 0.118 0.605 -1.700; O 0.170 0.987 -2.795; O -2.113 -0.455 -0.307; H -2.530 0.365 -0.582; H -2.153 -1.053 -1.059"}}, {"species": "IrCp(OH2)", "name": "aqua(cyclopentadienyl)iridium", "formula": "C5H7IrO", "spin": "triplet", "⟨S²⟩_in_ωB97M-V": 2.007, "spins_tried": ["singlet", "triplet"], "electronic_energies_of_other_low_spins_over_this_one_kJ_per_mol": {"singlet": {"ωB97M-V": 25.3, "PBE0-D3(BJ)": 20.3, "r²SCAN-D4": 20.1, "ωB97M(2)": 10.8}}, "starts_relaxed": {"by the learned potential": 98, "by DFT, until clearly higher": 5}, "in_PBE0-D3(BJ)": {"bonds_to_the_centre": [{"ligand": "Cp", "count": 1, "binds": "by 5 of its 5 possible donor atoms", "distances_Å": {"Ir–C": [2.125, 2.128, 2.25, 2.259, 2.303]}, "sum_of_those_bonds'_orders": 1.93, "ligand's_intrinsic_charge_e": -0.45}, {"ligand": "OH2", "count": 1, "distances_Å": {"Ir–O": 2.16}, "bond_order": 0.31, "relaxed_force_constant_N_per_m": 117, "ligand's_intrinsic_charge_e": 0.15}], "angles_degrees": {"Cp–Ir–O": [146]}, "centre's_charge_e": {"intrinsic": 0.29, "Bader": 0.18}, "centre's_intrinsic_spin_population": 1.47, "dipole_moment_D": 3.53, "highest_filled_level_eV": -4.29, "orbital_gap_eV": 3.05, "zero_point_energy_kJ_per_mol": 284.1, "entropy_at_298_K_J_per_mol_K": 390, "strongest_harmonic_infrared_bands_[cm⁻¹,km/mol]": [[480, 302], [788, 54], [1616, 92], [3813, 47], [3910, 113]], "atoms_Å": "Ir 0.000 0.000 0.000; C 1.539 0.145 1.459; C 1.406 1.476 0.952; C 1.739 1.448 -0.428; C 2.114 0.125 -0.787; C 1.976 -0.695 0.378; H 1.405 -0.162 2.484; H 1.099 2.343 1.515; H 1.699 2.293 -1.099; H 2.439 -0.204 -1.760; H 2.227 -1.741 0.452; O -1.804 0.401 -1.117; H -2.316 -0.413 -1.130; H -1.555 0.586 -2.026"}}, {"species": "CO", "name": "carbon monoxide", "formula": "CO", "smiles": "[C-]#[O+]", "spin": "singlet"}], "run_times": ["search over shapes, conformers and spins, with the learned potential OrbMol-v2, 3 runs (2 to 16 atoms): 11 to 153 s each on 4 vCPUs (AMD EPYC, Intel Xeon).", "PBE0-D3(BJ) relaxations and vibrations, in the DFT code, 2 runs (14 to 16 atoms): 842 to 1,246 s each on 8 vCPUs (AMD EPYC, Intel Xeon).", "single points in four functionals, with PBE0's charges and bond orders, in the DFT code, 3 runs (14 to 16 atoms): 238 to 494 s each on 8 vCPUs (AMD EPYC).", "PBE0-D3(BJ) relaxations and vibrations, in the DFT code (2 atoms): 6 s on 4 vCPUs (AMD EPYC).", "single points in four functionals, with PBE0's charges and bond orders, in the DFT code (2 atoms): 9 s on 4 vCPUs (AMD EPYC).", "PBE0 single points without and with spin–orbit coupling, in the DFT code (16 atoms): 12 s on 8 vCPUs (AMD EPYC).", "CCSD(T) in a triple-zeta basis, and MP2 in a quadruple-zeta one, in the DFT code, 2 runs (14 to 16 atoms): 321 to 1,186 s each on 32 vCPUs (AMD EPYC).", "PBE0 single points without and with spin–orbit coupling, in the DFT code, 2 runs (2 to 14 atoms): 3 to 108 s each on 4 vCPUs (AMD EPYC).", "CCSD(T) in a triple-zeta basis, and MP2 in a quadruple-zeta one, in the DFT code, in which at least one calculation stopped for want of memory (14 atoms): 347 s on 16 vCPUs (AMD EPYC).", "CCSD(T) in a triple-zeta basis, and MP2 in a quadruple-zeta one, in the DFT code (2 atoms): 3 s on 4 vCPUs (AMD EPYC).", "PBE0-D3(BJ) single points of the two unrelaxed fragments, in the DFT code (14 atoms): 26 s on 4 vCPUs (AMD EPYC)."]}